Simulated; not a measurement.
{"formula": "NaAcSn2Br8", "space_group": "P2/m", "property": "electric field gradients and quadrupole couplings", "method": {"name": "r²SCAN+rVV10", "program": "dft", "known_error": "In our tests on 74 crystals, 83 quadrupole couplings of various elements lay typically 10% from the measured ones, and within 25% four times in five, though small ones can be far off."}, "notes": ["The gradients are for atoms at rest. Vzz is the tensor's principal value of largest size. A coupling is the size of eQVzz/h, for the isotope's tabulated quadrupole moment Q (Stone, IAEA, INDC(NDS)-0833, 2021). A site's number counts its element's sites in the structure's order.", "Spin–orbit coupling is left out, which can move the gradients at and beside Sn. In our tests it moved some heavy elements' by next to nothing, and Bi's in Bi₂Se₃ by over half.", "We haven't compared a gradient at Ac with measurement, so the known error doesn't cover it.", "The remaining notes are on the crystal's structure and ground state.", "The gap of a halide in r²SCAN+rVV10 is typically 25 to 35% too narrow, by our tests."], "values": {"sites": {"Na": {"Vzz_1e21_V_per_m2": 0.43, "asymmetry": 0.02, "isotope": "23Na", "quadrupole_coupling_size_MHz": 1.08, "highest_NQR_line_MHz": 0.538}, "Ac": {"Vzz_1e21_V_per_m2": 8.46, "asymmetry": 0.78}, "Sn": {"Vzz_1e21_V_per_m2": -2.81, "asymmetry": 0.4}, "Br1": {"Vzz_1e21_V_per_m2": -20.1, "asymmetry": 0.08, "Vzz_axis": "at 88° to its shortest bond (to Sn)", "isotope": "79Br", "quadrupole_coupling_size_MHz": 150, "highest_NQR_line_MHz": 75.2}, "Br2": {"Vzz_1e21_V_per_m2": -11.9, "asymmetry": 0.13, "Vzz_axis": "at 77° to its shortest bond (to Ac)", "isotope": "79Br", "quadrupole_coupling_size_MHz": 88.7, "highest_NQR_line_MHz": 44.5}, "Br3": {"Vzz_1e21_V_per_m2": 13.4, "asymmetry": 0.65, "Vzz_axis": "towards a neighbouring Sn", "isotope": "79Br", "quadrupole_coupling_size_MHz": 99.8, "highest_NQR_line_MHz": 53.3}}}, "structure": {"cell": {"a": 6.762, "b": 8.851, "c": 7.064, "beta": 90.88}, "sites": [["Na", "1a", 0, 0, 0], ["Ac", "1b", 0, 0.5, 0], ["Sn", "2l", 0.5, 0.2339, 0.5], ["Br", "2m", 0.2536, 0, 0.649], ["Br", "2n", 0.2445, 0.5, 0.6442], ["Br", "4o", 0.2533, 0.2409, 0.1479]], "relaxed_in": "r²SCAN+rVV10", "starting_structure": "a calculated one from the Alexandria database"}, "ground_state": {"method": "r²SCAN+rVV10", "program": "dft", "energy_above_hull_meV_per_atom": 86, "magnetic_order": "none"}, "notes_on_the_results": {"notes": ["By Löwdin's projections, Br1's p orbital along the axis of Vzz holds 1.94 electrons, and the two across it 1.73 each on average; Br2's p orbital along the axis of Vzz holds 1.87 electrons, and the two across it 1.75 each on average; Br3's p orbital along the axis of Vzz holds 1.71 electrons, and the two across it 1.86 each on average. These counts move charge from anions to cations, so they compare only between sites with like neighbours, and to about 0.03 electron. In our tests such counts followed large changes of a gradient, but not always those of about 10%."]}, "run_times": {"this_property": ["r²SCAN+rVV10 single point with electric field gradients (12 atoms, 96 k-points): 13 s on 16 vCPUs (Intel Xeon).", "r²SCAN+rVV10 single point (12 atoms, 96 k-points): 17 s on 16 vCPUs (Intel Xeon).", "Together these used 8.0 vCPU-minutes."]}}